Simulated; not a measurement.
{"formula": "La2MnNi3Sb4", "space_group": "P-4m2", "property": "altermagnetism and spin splitting", "method": {"name": "r²SCAN", "program": "dft", "known_error": "Its classing of a given order agreed with a second analysis for all 137 antiferromagnets in our tests, so it is as sure as the calculated order and structure."}, "notes": ["In the calculated order, spins are opposed in all of the Mn–Mn pairs at 4.52 Å and in none at 6.39 Å. The real crystal's pattern can be another.", "The values leave out spin–orbit coupling.", "The remaining notes are on the crystal's structure and ground state.", "r²SCAN can give a metal moments that are too large, or that the real one lacks, and can choose the wrong order."], "structure": {"cell": {"a": 4.517, "c": 10.313}, "sites": [["La", "2g", 0, 0.5, 0.2523], ["Mn", "1a", 0, 0, 0], ["Ni", "1b", 0.5, 0.5, 0], ["Ni", "2g", 0, 0.5, 0.6152], ["Sb", "1c", 0.5, 0.5, 0.5], ["Sb", "1d", 0, 0, 0.5], ["Sb", "2g", 0, 0.5, 0.862]], "relaxed_in": "r²SCAN", "starting_structure": "a calculated one from the Alexandria database"}, "values": {"is_altermagnet": false, "largest_spin_moment_within_a_sphere_μB": 3.83}, "ground_state": {"method": "r²SCAN", "program": "dft", "energy_above_hull_meV_per_atom": 80, "magnetic_order": "antiferromagnetic"}, "notes_on_the_results": {"notes": ["It isn't an altermagnet, since a translation takes one spin's atoms to the other's, which makes the two spins' bands the same at every k-point. None of the orders that were searched is one."]}}